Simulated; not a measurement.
{"formula": "C12H20S6", "space_group": "I4_1/a", "property": "band gap", "method": {"name": "HSE06, without phonons or spin–orbit coupling, but for the values that name the coupling", "program": "dft", "known_error": "In our tests on crystals of molecules or rare-gas atoms, HSE06's gap was 2 to 4.6 eV narrower than our G₀W₀'s and 3.8 narrower than one measured band gap, though 0.3 above one edge of absorption."}, "notes": ["HSE06's band edges were sought on its k-mesh, at points where the ground state's bands lie at or near their edges, and where its own levels pointed to a narrower gap. So a place that symmetry doesn't fix is usually taken from those bands, and is only rough.", "Coordinates of k are in the reciprocal axes of the conventional cell."], "structure": {"origin_choice": 2, "cell": {"a": 8.858, "c": 20.043}, "sites": [["C", "16f", 0.0971, 0.1206, 0.1746], ["C", "16f", 0.1401, 0.4754, 0.5644], ["C", "16f", 0.1792, 0.0091, 0.2209], ["H", "16f", 0.0612, 0.0445, 0.4069], ["H", "16f", 0.0926, 0.4549, 0.7482], ["H", "16f", 0.0757, 0.4128, 0.5272], ["H", "16f", 0.1436, 0.059, 0.6517], ["H", "16f", 0.1742, 0.5002, -0.0044], ["S", "8e", 0, 0.25, 0.0191], ["S", "16f", 0.0336, 0.9912, 0.8752]], "relaxed_in": "r²SCAN+rVV10", "starting_structure": "a measured one from the Crystallography Open Database"}, "values": {"band_gap_eV": 4.65, "gap_type": "indirect", "valence_top_at": "zone-boundary point k = (0, 0, 1)", "conduction_bottom_at": "near k = (0.21, 0.48, 0.03)", "least_direct_gap_eV": 4.72, "least_direct_gap_at": "near k = (0.14, 0.55, 0.03)", "band_gap_with_spin_orbit_eV": 4.65}, "ground_state": {"method": "r²SCAN+rVV10", "program": "dft", "energy_above_hull_meV_per_atom": 104, "band_gap_eV": 3.67, "magnetic_order": "none"}, "notes_on_the_results": {"notes": ["Spin–orbit coupling doesn't change the gap in r²SCAN on this structure, and so is taken not to change HSE06's."]}, "run_times": {"this_property": ["HSE06 single point with band energies (76 atoms, 9 k-points, bands at 6 k-points): 25 s on 16 vCPUs (AMD EPYC).", "r²SCAN single point, 2 runs (76 atoms): 5 s (16 k-points) and 14 s (75 k-points) on 16 vCPUs (AMD EPYC).", "r²SCAN single point with band energies, 3 runs (76 atoms, 16 k-points): from 18 s (bands at 51 k-points) to 37 s (bands at 38 k-points) on 16 vCPUs, summing to 82 s.", "r²SCAN+SOC single point with band energies (76 atoms, 16 k-points, with a search for the band edges over many further k-points): 31 s on 16 vCPUs (Intel Xeon).", "Together these used 42 vCPU-minutes.", "Of these, the runs added for a study of the band edges with spin–orbit coupling (methods run: r²SCAN, r²SCAN+SOC) used 35 vCPU-minutes.", "A calculation may also rest on runs that weren't added for it."]}}